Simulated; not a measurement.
{"formula": "MgInAl", "space_group": "C2/m", "property": "plasma frequency and Fermi velocity", "method": {"name": "r²SCAN", "program": "The DFT code and BoltzTraP2 26.3.1", "known_error": "In our tests on 28 metals, its plasma frequencies missed the measured ones by 13% in the median and were mostly too high, most of all in the magnets Fe and FeSn, at 1.7 and 2.6 times the measured."}, "notes": ["BoltzTraP2 interpolated the bands from 9955 irreducible k-points. The sums over the Fermi surface are at 300 K, without spin–orbit coupling. The plasma frequency is Drude's, unscreened. All electrons are taken to have one mean free path λ, which isn't calculated. Correlations that make electrons heavier are left out."], "caution": "The crystal's structure or ground state is in some doubt; see the notes after the results.", "values": {"plasma_frequency_eV": 8.35, "rms_fermi_velocity_1e5_m_per_s": 11.6, "resistivity_times_mean_free_path_1e-16_ohm_m2": 8.84, "lowest_plasma_frequency_eV": 6.86, "highest_plasma_frequency_eV": 9.01, "resistivity_times_mean_free_path_along_best_axis_1e-16_ohm_m2": 7.86, "resistivity_times_mean_free_path_along_worst_axis_1e-16_ohm_m2": 11.8}, "structure": {"cell": {"a": 4.395, "b": 4.398, "c": 13.347, "beta": 98.87}, "sites": [["Mg", "4i", 0.1476, 0, 0.2804], ["In", "4i", 0.4302, 0, 0.8891], ["Al", "4i", 0.2805, 0, 0.5661]], "relaxed_in": "r²SCAN", "starting_structure": "a calculated one from the Alexandria database"}, "ground_state": {"method": "r²SCAN", "program": "dft", "energy_above_hull_meV_per_atom": 79, "magnetic_order": "none"}, "notes_on_the_results": {"notes": ["The plasma frequency is 9.01 eV along b, 8.99 along a and 6.86 normal to the ab plane, with a root mean square of 8.35. On their own k-mesh, these sums have 0.42 states per eV and atom at the Fermi level.", "The resistivity times λ is 11.8 × 10⁻¹⁶ Ω m² at 2° from the normal to the ab plane and 7.86 across that direction, with a harmonic mean of 8.84.", "The remaining notes are on the crystal's structure and ground state.", "The crystal's relaxation moved far from the starting structure."]}, "run_times": {"this_property": ["r²SCAN single point with band energies, 13 runs (6 atoms, 400 k-points): from 6 s (bands at 320 k-points) to 24 s (bands at 2,489 k-points) on 16 vCPUs (AMD EPYC), summing to 2.8 min.", "BoltzTraP2, band interpolation and Boltzmann transport, 3 runs (6 atoms): from 12 s (7 bands, 189 irreducible k-points) to 19 s (6 bands, 1,277 irreducible k-points) on 4 vCPUs (Intel Xeon), summing to 43 s.", "BoltzTraP2, band interpolation and Boltzmann transport, 2 runs (6 atoms): 42 s (6 bands, 3,634 irreducible k-points) and 5.7 min (7 bands, 9,955 irreducible k-points) on 32 vCPUs (AMD EPYC).", "Together these used 4.2 vCPU-hours."]}}